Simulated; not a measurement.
{"series": "Core levels after adsorption of BCl3 on hydroxylated (0001) faces of semiconductors", "what_changes": "the compound", "about": "These values are gathered from the members' own records, and the series may have further members that aren't given here. A pair of members is compared in the methods that have both. The methods disagree on it if two put it in opposite orders, each by more than any stated margin, and it's otherwise too close to tell if one is within that margin. Signs are counted likewise. A percentage is null where the mean size is within the margin. Agreement between methods doesn't show that they're right.", "quantities": [{"quantity": "B 1s binding energy from the clean face's vacuum level, in eV", "methods_and_checks": ["Plane-wave PAW DFT in VASP 6.6.1, as the difference of total energies with and without a core hole, corrected on a surface for the hole's periodic images. Each functional takes the same structure, which r²SCAN+rVV10 in our DFT code relaxed, mostly from a learned potential's proposal. Each element's binding energies are tied to one measured line, so the functionals' agreement on their size shows little, and it's their changes between members that test them. The runs have a frozen core, and on our test molecules r²SCAN's 2p shifts of Al, Si, P and S were on average 6 to 7% larger than all-electron PySCF's, by up to 0.6 eV, and some metals' were off by as large a share or more. A small shift whose initial- and final-state parts nearly cancel can be off by a larger one. A member with unlike atoms of an element gives the sort that its note names. Unless the quantity names an element, that atom can be of another element from one member to the next, as the one that binds comes first. Outside metals each face has its own zero, its vacuum level, so a change of binding energy between faces includes that of their potentials, and spectra wouldn't show it as it stands. Members can differ in their site and coverage, and their own records have the known errors."], "members": [{"member": "AlN(0001), with OH on three in four of the top Al atoms and H₂O on the rest", "note": "1s of B in BCl3, bonded to 3 Cl, and to O of the surface; its own record has a doubt; its sort is unchecked against measurements", "r²SCAN": 197.53, "HSE06": 197.46, "PBEsol": 197.53}, {"member": "hydroxylated wurtzite ZnO(0001), with 5.6 bridging OH per nm²", "note": "1s of B in BCl3, bonded to 3 Cl, and to O of the surface; its own record has a doubt; its sort is unchecked against measurements", "r²SCAN": 195.39, "HSE06": 195.33, "PBEsol": 195.42}], "agreement": {"margin": 0.1, "all methods": {"on_each_member's_sign": {"agree": 2, "disagree": 0}, "on_each_pair's_order": {"agree": 1, "disagree": 0}}, "HSE06 against r²SCAN": {"on_each_member's_sign": {"agree": 2, "disagree": 0}, "on_each_pair's_order": {"agree": 1, "disagree": 0}, "mean_difference": -0.065, "mean_absolute_difference_as_percent_of_the_mean_size": 0.0, "mean_absolute_difference_in_changes_between_members_as_percent_of_their_mean_size": 0.5}, "PBEsol against r²SCAN": {"on_each_member's_sign": {"agree": 2, "disagree": 0}, "on_each_pair's_order": {"agree": 1, "disagree": 0}, "mean_difference": 0.015, "mean_absolute_difference_as_percent_of_the_mean_size": 0.0, "mean_absolute_difference_in_changes_between_members_as_percent_of_their_mean_size": 1.4}}}, {"quantity": "shift from free BCl3's B bonded to 3 Cl, in eV", "methods_and_checks": ["Plane-wave PAW DFT in VASP 6.6.1, as the difference of total energies with and without a core hole, corrected on a surface for the hole's periodic images. Each functional takes the same structure, which r²SCAN+rVV10 in our DFT code relaxed, mostly from a learned potential's proposal. Each element's binding energies are tied to one measured line, so the functionals' agreement on their size shows little, and it's their changes between members that test them. The runs have a frozen core, and on our test molecules r²SCAN's 2p shifts of Al, Si, P and S were on average 6 to 7% larger than all-electron PySCF's, by up to 0.6 eV, and some metals' were off by as large a share or more. A small shift whose initial- and final-state parts nearly cancel can be off by a larger one. A member with unlike atoms of an element gives the sort that its note names. Unless the quantity names an element, that atom can be of another element from one member to the next, as the one that binds comes first. Outside metals each face has its own zero, its vacuum level, so a change of binding energy between faces includes that of their potentials, and spectra wouldn't show it as it stands. Members can differ in their site and coverage, and their own records have the known errors."], "members": [{"member": "AlN(0001), with OH on three in four of the top Al atoms and H₂O on the rest", "note": "1s of B in BCl3, bonded to 3 Cl, and to O of the surface; counted from free BCl3's B bonded to 3 Cl; its own record has a doubt; its sort is unchecked against measurements", "r²SCAN": -2.45, "HSE06": -2.52, "PBEsol": -2.45}, {"member": "hydroxylated wurtzite ZnO(0001), with 5.6 bridging OH per nm²", "note": "1s of B in BCl3, bonded to 3 Cl, and to O of the surface; counted from free BCl3's B bonded to 3 Cl; its own record has a doubt; its sort is unchecked against measurements", "r²SCAN": -4.6, "HSE06": -4.65, "PBEsol": -4.56}], "agreement": {"margin": 0.1, "all methods": {"on_each_member's_sign": {"agree": 2, "disagree": 0}, "on_each_pair's_order": {"agree": 1, "disagree": 0}}, "HSE06 against r²SCAN": {"on_each_member's_sign": {"agree": 2, "disagree": 0}, "on_each_pair's_order": {"agree": 1, "disagree": 0}, "mean_difference": -0.06, "mean_absolute_difference_as_percent_of_the_mean_size": 1.7, "mean_absolute_difference_in_changes_between_members_as_percent_of_their_mean_size": 0.9}, "PBEsol against r²SCAN": {"on_each_member's_sign": {"agree": 2, "disagree": 0}, "on_each_pair's_order": {"agree": 1, "disagree": 0}, "mean_difference": 0.02, "mean_absolute_difference_as_percent_of_the_mean_size": 0.6, "mean_absolute_difference_in_changes_between_members_as_percent_of_their_mean_size": 1.9}}}, {"quantity": "Cl 2p3/2 binding energy from the clean face's vacuum level, in eV", "methods_and_checks": ["Plane-wave PAW DFT in VASP 6.6.1, as the difference of total energies with and without a core hole, corrected on a surface for the hole's periodic images. Each functional takes the same structure, which r²SCAN+rVV10 in our DFT code relaxed, mostly from a learned potential's proposal. Each element's binding energies are tied to one measured line, so the functionals' agreement on their size shows little, and it's their changes between members that test them. The runs have a frozen core, and on our test molecules r²SCAN's 2p shifts of Al, Si, P and S were on average 6 to 7% larger than all-electron PySCF's, by up to 0.6 eV, and some metals' were off by as large a share or more. A small shift whose initial- and final-state parts nearly cancel can be off by a larger one. A member with unlike atoms of an element gives the sort that its note names. Unless the quantity names an element, that atom can be of another element from one member to the next, as the one that binds comes first. Outside metals each face has its own zero, its vacuum level, so a change of binding energy between faces includes that of their potentials, and spectra wouldn't show it as it stands. Members can differ in their site and coverage, and their own records have the known errors."], "members": [{"member": "AlN(0001), with OH on three in four of the top Al atoms and H₂O on the rest", "note": "2p3/2 of Cl in BCl3, bonded to B; its own record has a doubt; its sort is unchecked against measurements", "r²SCAN": 203.85, "HSE06": 203.83, "PBEsol": 203.9}, {"member": "hydroxylated wurtzite ZnO(0001), with 5.6 bridging OH per nm²", "note": "2p3/2 of Cl in BCl3, bonded to B, and to Zn of the surface; its own record has a doubt; its sort is unchecked against measurements", "r²SCAN": 201.7, "HSE06": 201.65, "PBEsol": 201.74}], "agreement": {"margin": 0.1, "all methods": {"on_each_member's_sign": {"agree": 2, "disagree": 0}, "on_each_pair's_order": {"agree": 1, "disagree": 0}}, "HSE06 against r²SCAN": {"on_each_member's_sign": {"agree": 2, "disagree": 0}, "on_each_pair's_order": {"agree": 1, "disagree": 0}, "mean_difference": -0.035, "mean_absolute_difference_as_percent_of_the_mean_size": 0.0, "mean_absolute_difference_in_changes_between_members_as_percent_of_their_mean_size": 1.4}, "PBEsol against r²SCAN": {"on_each_member's_sign": {"agree": 2, "disagree": 0}, "on_each_pair's_order": {"agree": 1, "disagree": 0}, "mean_difference": 0.045, "mean_absolute_difference_as_percent_of_the_mean_size": 0.0, "mean_absolute_difference_in_changes_between_members_as_percent_of_their_mean_size": 0.5}}}, {"quantity": "shift from free BCl3's Cl bonded to B, in eV", "methods_and_checks": ["Plane-wave PAW DFT in VASP 6.6.1, as the difference of total energies with and without a core hole, corrected on a surface for the hole's periodic images. Each functional takes the same structure, which r²SCAN+rVV10 in our DFT code relaxed, mostly from a learned potential's proposal. Each element's binding energies are tied to one measured line, so the functionals' agreement on their size shows little, and it's their changes between members that test them. The runs have a frozen core, and on our test molecules r²SCAN's 2p shifts of Al, Si, P and S were on average 6 to 7% larger than all-electron PySCF's, by up to 0.6 eV, and some metals' were off by as large a share or more. A small shift whose initial- and final-state parts nearly cancel can be off by a larger one. A member with unlike atoms of an element gives the sort that its note names. Unless the quantity names an element, that atom can be of another element from one member to the next, as the one that binds comes first. Outside metals each face has its own zero, its vacuum level, so a change of binding energy between faces includes that of their potentials, and spectra wouldn't show it as it stands. Members can differ in their site and coverage, and their own records have the known errors."], "members": [{"member": "AlN(0001), with OH on three in four of the top Al atoms and H₂O on the rest", "note": "2p3/2 of Cl in BCl3, bonded to B; counted from free BCl3's Cl bonded to B; its own record has a doubt; its sort is unchecked against measurements", "r²SCAN": -3.02, "HSE06": -3.07, "PBEsol": -2.96}, {"member": "hydroxylated wurtzite ZnO(0001), with 5.6 bridging OH per nm²", "note": "2p3/2 of Cl in BCl3, bonded to B, and to Zn of the surface; counted from free BCl3's Cl bonded to B; its own record has a doubt; its sort is unchecked against measurements", "r²SCAN": -5.17, "HSE06": -5.24, "PBEsol": -5.13}], "agreement": {"margin": 0.1, "all methods": {"on_each_member's_sign": {"agree": 2, "disagree": 0}, "on_each_pair's_order": {"agree": 1, "disagree": 0}}, "HSE06 against r²SCAN": {"on_each_member's_sign": {"agree": 2, "disagree": 0}, "on_each_pair's_order": {"agree": 1, "disagree": 0}, "mean_difference": -0.06, "mean_absolute_difference_as_percent_of_the_mean_size": 1.5, "mean_absolute_difference_in_changes_between_members_as_percent_of_their_mean_size": 0.9}, "PBEsol against r²SCAN": {"on_each_member's_sign": {"agree": 2, "disagree": 0}, "on_each_pair's_order": {"agree": 1, "disagree": 0}, "mean_difference": 0.05, "mean_absolute_difference_as_percent_of_the_mean_size": 1.2, "mean_absolute_difference_in_changes_between_members_as_percent_of_their_mean_size": 0.9}}}]}